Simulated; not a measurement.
{"formula": "CuBr", "space_group": "F-43m", "property": "the band gap in LAK, TASK, mTASK or HLE17, semilocal stand-ins for a hybrid", "method": {"name": "a meta-GGA made for gaps, starting from the crystal as relaxed in r²SCAN", "program": "VASP 6.6.1", "settings": {"functional": "mTASK"}, "run_in": "mTASK", "in_general": "Each meta-GGA is self-consistent on the ground state's structure and magnetic order, without spin–orbit coupling. In our tests against measured gaps, mean errors for s–p semiconductors and wide-gap insulators were: TASK +0.1 and −0.5 eV, mTASK +0.4 and +0.5, LAK −0.2 and −2.4, HLE17 −0.3 and −1.7, and r²SCAN −0.6 and −2.5. All were low for oxides with empty d shells, and TASK averaged −0.7 in oxides and fluorides. VASP gives the levels, and our own scripts find the band edges. Any check in GPAW calls Libxc through a wrapper of our own for LAK and HLE17, and makes some of its PAW files afresh."}, "structure": {"cell": {"a": 5.656}, "sites": [["Cu", "4a", 0, 0, 0], ["Br", "4c", 0.25, 0.25, 0.25]], "relaxed_in": "r²SCAN", "starting_structure": "a measured one from the Crystallography Open Database"}, "values": {"band_gap_in_mTASK_in_eV": 2.02, "excess_of_the_least_direct_gap_over_the_band_gap_in_mTASK_in_eV": 0}, "notes_on_the_results": {"notes": ["Band gap in mTASK, by VASP, on the structure that r²SCAN gave: 2.02 eV, direct, at Γ.", "Band gap in r²SCAN itself, by our DFT code in the ground state: 0.90 eV, direct, at Γ."]}, "run_times": {"this_calculation": ["VASP, mTASK ground state and band-edge search (2 atoms, 432 k-points): 42 s on 16 vCPUs (AMD EPYC)."]}}